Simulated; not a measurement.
{"formula": "La6Co3Cu", "space_group": "P2_1/m", "property": "plasma frequency and Fermi velocity", "method": {"name": "r²SCAN", "program": "The DFT code and BoltzTraP2 26.3.1", "known_error": "In our tests on 28 metals, its plasma frequencies missed the measured ones by 13% in the median and were mostly too high, most of all in the magnets Fe and FeSn, at 1.7 and 2.6 times the measured."}, "notes": ["BoltzTraP2 interpolated the bands from 2136 irreducible k-points. The sums over the Fermi surface are at 300 K, without spin–orbit coupling. The plasma frequency is Drude's, unscreened. All electrons are taken to have one mean free path λ, which isn't calculated. Correlations that make electrons heavier are left out.", "The remaining notes are on the crystal's structure and ground state.", "r²SCAN puts the magnetic metals Cr, Fe and Co too low in energy beside many of their compounds, so one that has been made can seem unstable, most of all where that element is among its competing phases."], "values": {"plasma_frequency_eV": 1.5, "rms_fermi_velocity_1e5_m_per_s": 2.0, "resistivity_times_mean_free_path_1e-16_ohm_m2": 48.2, "lowest_plasma_frequency_eV": 1.1, "highest_plasma_frequency_eV": 1.78, "resistivity_times_mean_free_path_along_best_axis_1e-16_ohm_m2": 35.8, "resistivity_times_mean_free_path_along_worst_axis_1e-16_ohm_m2": 78.0}, "structure": {"cell": {"a": 11.775, "b": 4.012, "c": 12.461, "beta": 112.41}, "sites": [["La", "2e", 0.0486, 0.25, 0.3854], ["La", "2e", 0.2497, 0.25, 0.7861], ["La", "2e", 0.4139, 0.25, 0.5728], ["La", "2e", 0.4298, 0.25, 0.0963], ["La", "2e", 0.741, 0.25, 0.7377], ["La", "2e", 0.9165, 0.25, 0.0706], ["Co", "2e", -0.0031, 0.25, 0.7769], ["Co", "2e", 0.411, 0.25, 0.3353], ["Co", "2e", 0.6712, 0.25, 0.0522], ["Cu", "2e", 0.7949, 0.25, 0.426]], "relaxed_in": "r²SCAN", "starting_structure": "a calculated one from the Alexandria database"}, "ground_state": {"method": "r²SCAN", "program": "dft", "energy_above_hull_meV_per_atom": 121, "magnetic_order": "none"}, "notes_on_the_results": {"notes": ["The plasma frequency is 1.78 eV along b, 1.54 along [101] and 1.10 at 3° from [10−1], with a root mean square of 1.50. On their own k-mesh, these sums have 0.59 states per eV and atom at the Fermi level.", "The resistivity times λ is 35.8 × 10⁻¹⁶ Ω m² along b, 46.5 at 3° from [101] and 78.0 along [10−1], with a harmonic mean of 48.2."]}, "run_times": {"this_property": ["r²SCAN single point with band energies, 13 runs (20 atoms, 90 k-points): from 57 s (bands at 46 k-points) to 2.5 min (bands at 534 k-points) on 16 vCPUs (Intel Xeon), summing to 24 min.", "BoltzTraP2, band interpolation and Boltzmann transport, 5 runs (20 atoms): from 3 s (10 bands, 46 irreducible k-points) to 25 s (11 bands, 2,136 irreducible k-points) on 4 vCPUs (AMD EPYC), summing to 42 s.", "Together these used 6.5 vCPU-hours."]}}